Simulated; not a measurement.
{"formula": "BaSrSeS", "space_group": "R3m", "property": "Pockels effect", "method": {"name": "r²SCAN perturbation theory for χ⁽²⁾, the Raman tensors and the Born charges, and r²SCAN+rVV10 finite displacements for the vibrations at Γ, in a clamped cell at 0 K and at low optical frequency", "program": "The DFT code, with our own scripts for combining those by Veithen, Gonze and Ghosez's formula", "known_error": "In our tests on ten bulk crystals with gaps over 1.5 eV in r²SCAN, a main entry was typically 16% from the measured one and 0.6 to 1.3 times it, but three or four times off against films of AlN and GaN, and other entries were rougher."}, "notes": ["r is in Voigt's notation, with x along a and z along c. Symmetry gives the entries that aren't listed, and all change sign in the inverted crystal.", "Each largest value is over all polarisations of the light and directions of the field. The field's sense, which isn't given, is the one that makes r positive, and its parts' signs follow that.", "A field E changes the refractive index n by −n³rE/2.", "The remaining notes are on the crystal's structure and ground state.", "The gap in r²SCAN+rVV10 is typically 20 to 30% too narrow, by our tests."], "structure": {"cell": {"a": 4.46, "c": 21.925}, "sites": [["Ba", "3a", 0, 0, 0], ["Sr", "3a", 0, 0, 0.4946], ["Se", "3a", 0, 0, 0.2424], ["S", "3a", 0, 0, 0.7516]], "relaxed_in": "r²SCAN+rVV10", "starting_structure": "a calculated one from the Alexandria database"}, "values": {"largest_r_pm_per_V": 0.18, "largest_n3r_pm_per_V": 1.81, "largest_n3r_over_the_permittivity_along_the_field_pm_per_V": 0.16, "of_the_largest_r": {"light_polarised": "at θ = 53° from z and φ = 30° from x", "field": "at θ = 75° from z and φ = 30° from x", "electrons_part_pm_per_V": 0.07, "ions_part_pm_per_V": 0.11, "clamped_permittivity_along_the_field": 11.3, "vibrations_that_give_most": [{"frequency_cm-1": 170, "part_pm_per_V": -0.31, "kinetic_energy": "88% on S"}, {"frequency_cm-1": 124, "part_pm_per_V": 0.29, "kinetic_energy": "71% on Se and 24% on Sr"}, {"frequency_cm-1": 131, "part_pm_per_V": -0.1, "kinetic_energy": "58% on Se and 36% on Ba"}]}, "r_pm_per_V": {"r51": 0.15, "r13": 0.09, "r22": -0.05, "r33": -0.02}, "electrons_parts_pm_per_V": {"r51": 0.04, "r13": 0.04, "r22": -0.08, "r33": -0.19}, "ions_parts_pm_per_V": {"r51": 0.11, "r13": 0.05, "r22": 0.02, "r33": 0.17}, "refractive_indices_for_light_polarised": {"across c": 2.144, "along c": 2.145}}, "ground_state": {"method": "r²SCAN+rVV10", "program": "dft", "energy_above_hull_meV_per_atom": 29, "magnetic_order": "none"}, "notes_on_the_results": {"notes": ["The electrons' response keeps r²SCAN's own gap, which is about 2.6 eV on its k-mesh, though a mesh can miss the band edges. The cell is clamped, as above its acoustic resonances, so the part that a piezoelectric strain adds is left out.", "The product n³r is largest for about the same light and field as r.", "The ratio of n³r to the clamped permittivity along the field is largest for about the same light and field as r."]}, "run_times": {"this_property": ["r²SCAN DFPT Raman tensors and χ⁽²⁾ with their ground state (4 atoms, 5×5×5 k-mesh, 7×7×7 k-mesh for the density and further k-points of its own for the field's response): 59 s on 16 vCPUs (Intel Xeon).", "r²SCAN+rVV10 finite-difference Γ-point phonons with their ground state (4 atoms, 108 k-points): 10 s on 16 vCPUs (AMD EPYC).", "r²SCAN DFPT permittivity and Born charges with their ground state (4 atoms, 108 k-points, further k-points of its own for the field's response): 37 s on 4 vCPUs (Intel Xeon).", "Together these used 21 vCPU-minutes."]}}